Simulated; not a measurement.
{"guest": "F", "face": "Nb(110)", "about": "F in place of Nb, from the face inwards. That bears on whether it gathers at the face of a growing film of Nb, or is buried in it.", "method": "Plane-wave PAW DFT in VASP 6.6.1, with its usual datasets at 450 eV. rev-vdW-DF2 made the structures, from the proposals of the learned potential PET-MAD. RPBE, BEEF-vdW and r²SCAN+rVV10 are single points on those, with all lengths scaled to each one's own lattice. The face is an ideal one, in a small cell with no other defect, and energies are electronic unless they say otherwise. The slab is Nb48, 11.6 Å thick with its lowest 16 atoms held, in a cell of 0.61 nm² by 25.1 Å. Its k-mesh is 3×3 for structures and 4×4 shifted for energies, which are extrapolated from a Gaussian smearing of 0.2 eV, and have a dipole correction. The slab's runs have no spin, and each state was tested for a magnet from one start in rev-vdW-DF2. Against rev-vdW-DF2's, lengths are +1.2% in RPBE, +0.8% in BEEF-vdW, +0.1% in r²SCAN+rVV10. The guest is counted from HF less ½ H2, in the gas, and the atom that it replaces from solid Nb.", "search": "One Nb atom was replaced in each of 3 of its planes. At each site, PET-MAD relaxed 32 starts up to 1.5 Å off the site, and DFT the lowest one or two that stayed within 2.4 Å of it and left the other atoms on theirs. Any structure in which whole planes of the film had slid was set aside, even if lower, since these values are for the unfaulted film. The guest may be lower between the atoms, on top of the face, or where a neighbour has filled the site, none of which is sought here, and nor is any barrier.", "known_errors": ["Our check against measurements, mostly quoted ones, had only lone atoms in pure metals, with no halogen and only two on a lattice site. It added the interstitials' zero-point energies. For the deepest H's energy against the enthalpy of solution in the bulk, in 14 cases (H), rev-vdW-DF2 was off by a mean 0.11 eV (24% of their mean size), and by 21% in the changes between them, which met our mark. The first figure is 42% in RPBE, 52% in BEEF-vdW and 23% in r²SCAN+rVV10. For the face's state against the deepest, beside the enthalpy of segregation, in 15 cases (C, S, Si and H), rev-vdW-DF2 was off by a mean 0.29 eV (23% of their mean size), and by 56% in the changes between them, which missed our mark. The first figure is 25% in RPBE, 25% in BEEF-vdW and 30% in r²SCAN+rVV10. Those on a lattice site were off by 0.70 eV (50%) and 0.75 eV (79%), against measurements that we had marked beforehand as weak.", "In random samples, the differences between a case's states and tops moved by a mean 0.01 eV (1% of their mean size) and at most 0.10 eV, in 174 cases, with two more k-points each way in rev-vdW-DF2. Lone atoms' formation energies then moved by a mean 0.01 eV (1% of their mean size) and at most 0.14 eV, in 171 cases. The Bader charges' grid wasn't tested.", "Our DFT code, a second code with its own datasets, differed on the energies between states and tops by a mean 0.02 eV (1% of their mean size) and at most 0.14 eV, in 122 cases, and in r²SCAN+rVV10 by a mean 0.02 eV (1% of their mean size) and at most 0.15 eV, in 122 cases. It didn't repeat the formation energies.", "On lattice sites, a larger slab moved those differences in rev-vdW-DF2 by a mean 0.11 eV (13% of their mean size) and at most 0.53 eV, in 18 cases, and the formation energies by a mean 0.09 eV (5% of their mean size) and at most 0.59 eV, in 20 cases.", "Between the atoms, a larger slab moved those differences in rev-vdW-DF2 by a mean 0.08 eV (4% of their mean size) and at most 0.37 eV, in 9 cases, and the formation energies by a mean 0.05 eV (4% of their mean size) and at most 0.20 eV, in 9 cases.", "With three times the starts, on the same potential, 1 of 119 states and 1 of 15 tops were new or over 0.05 eV lower."], "sites": [{"site_under_the_outermost_atoms_Å": 0.0, "outcome": "No minimum was found with the guest on that site. DFT's starts ended 2 with the guest over 2.4 Å from the site."}, {"site_under_the_outermost_atoms_Å": 2.2, "the_guest_lies": "beside or over the vacancy, rather than in it", "formation_energy_eV": {"rev-vdW-DF2": 2.02, "RPBE": 2.37, "BEEF-vdW": 2.17, "r²SCAN+rVV10": 1.79, "range": "0.58 eV, 28% of their mean size", "signs": "agree"}, "energy_over_that_at_4.6_Å_eV": {"rev-vdW-DF2": 0.22, "RPBE": 0.2, "BEEF-vdW": 0.19, "r²SCAN+rVV10": 0.19, "range": "0.03 eV, 15% of their mean size", "signs": "agree"}, "in_rev-vdW-DF2": {"move_off_the_site_Å": 1.25, "height_over_the_clean_face's_outermost_atoms_Å": -3.17, "nearest_neighbours_Å": {"Nb": [2.24, 2.3, 2.3, 2.35, 2.35]}, "bader_charge_e": -0.83, "largest_move_of_a_film_atom_Å": 0.22, "it_and_its_neighbours_Å": "F 0.00 0.00 -3.17; Nb -0.93 -1.32 -4.72; Nb 1.83 -0.23 -4.54; Nb -0.83 1.65 -4.54; Nb -2.14 -0.21 -2.21; Nb 0.52 -2.08 -2.21"}}, {"site_under_the_outermost_atoms_Å": 4.6, "the_guest_lies": "beside or over the vacancy, rather than in it", "formation_energy_eV": {"rev-vdW-DF2": 1.8, "RPBE": 2.17, "BEEF-vdW": 1.97, "r²SCAN+rVV10": 1.61, "range": "0.56 eV, 30% of their mean size", "signs": "agree"}, "in_rev-vdW-DF2": {"move_off_the_site_Å": 1.24, "height_over_the_clean_face's_outermost_atoms_Å": -4.61, "nearest_neighbours_Å": {"Nb": [2.25, 2.31, 2.32, 2.32, 2.34]}, "bader_charge_e": -0.83, "largest_move_of_a_film_atom_Å": 0.21, "it_and_its_neighbours_Å": "F 0.00 0.00 -4.61; Nb 1.84 -1.30 -4.60; Nb 0.30 -0.22 -6.89; Nb 1.65 1.64 -4.60; Nb -0.99 -2.10 -4.60; Nb 0.30 -0.21 -2.30"}}], "run_times": ["rev-vdW-DF2 single points on a crystal at several volumes in VASP (1 atoms): 382 s on 16 vCPUs (AMD EPYC).", "RPBE single points on a crystal at several volumes in VASP (1 atoms): 25 s on 16 vCPUs (Intel Xeon).", "BEEF-vdW single points on a crystal at several volumes in VASP (1 atoms): 380 s on 16 vCPUs (AMD EPYC).", "r²SCAN+rVV10 single points on a crystal at several volumes in VASP (1 atoms): 96 s on 16 vCPUs (AMD EPYC).", "a search with the learned potential PET-MAD, 4 runs (48 atoms): 38 to 98 s each on 16 vCPUs (AMD EPYC, Intel Xeon).", "rev-vdW-DF2 relaxation of a slab in VASP, with the learned potential PET-MAD choosing the steps, 7 runs (48 atoms): 1,000 to 3,611 s each on 16 vCPUs (AMD EPYC, Intel Xeon).", "rev-vdW-DF2 single point on a slab in VASP, with Bader's charges by critic2, 4 runs (48 atoms): 776 to 1,313 s each on 16 vCPUs (AMD EPYC, Intel Xeon).", "RPBE, BEEF-vdW and r²SCAN+rVV10 single points on a slab in VASP, 3 runs (48 atoms): 4,037 to 4,998 s each on 16 vCPUs (AMD EPYC).", "rev-vdW-DF2 test for spin in VASP, 3 runs (48 atoms): 1,740 to 3,925 s each on 16 vCPUs (AMD EPYC, Intel Xeon).", "rev-vdW-DF2 relaxation of a molecule, and its single points in four functionals, in VASP, 2 runs (2 atoms): 132 to 278 s each on 16 vCPUs (AMD EPYC, Intel Xeon)."]}